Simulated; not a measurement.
{"formula": "Na3Cd4F12", "space_group": "Im-3", "property": "electric field gradients and quadrupole couplings", "method": {"name": "r²SCAN", "program": "dft", "known_error": "In our tests on 74 crystals, 83 quadrupole couplings of various elements lay typically 10% from the measured ones, and within 25% four times in five, though small ones can be far off."}, "notes": ["The gradients are for atoms at rest. Vzz is the tensor's principal value of largest size. A coupling is the size of eQVzz/h, for the isotope's tabulated quadrupole moment Q (Stone, IAEA, INDC(NDS)-0833, 2021)."], "caution": "Some of these results are doubtful; see the notes after them.", "structure": {"cell": {"a": 8.317}, "sites": [["Na", "6b", 0, 0.5, 0.5], ["Cd", "8c", 0.25, 0.25, 0.25], ["F", "24g", 0, 0.1985, 0.3144]], "relaxed_in": "r²SCAN", "starting_structure": "a calculated one from the Alexandria database"}, "values": {"sites": {"Na": {"Vzz_1e21_V_per_m2": 2.2, "asymmetry": 0.26, "Vzz_axis": "along ⟨100⟩", "isotope": "23Na", "quadrupole_coupling_size_MHz": 5.53, "highest_NQR_line_MHz": 2.79}, "Cd": {"Vzz_1e21_V_per_m2": 3.32, "asymmetry": 0.0}, "F": {"Vzz_1e21_V_per_m2": 10.8, "asymmetry": 0.2}}}, "ground_state": {"method": "r²SCAN", "program": "dft", "energy_above_hull_meV_per_atom": 47, "magnetic_order": "none"}, "notes_on_the_results": {"notes": ["At Cd and F, a coarser mesh of k-points may change the gradient by up to a quarter, or by 0.04 × 10²¹ V/m² where it is small.", "The remaining notes are on the crystal's structure and ground state.", "By the formula's charges, its anions' p bands have holes, which r²SCAN tends to spread too far. A real crystal would probably trap those, on single anions or between two, and so have a gap."]}, "run_times": {"this_property": ["r²SCAN single point with electric field gradients (19 atoms, 9×9×9 k-mesh): 9 s on 16 vCPUs (Intel Xeon).", "r²SCAN single point with electric field gradients (19 atoms, 7×7×7 k-mesh): 16 s on 4 vCPUs (Intel Xeon).", "Together these used 3.5 vCPU-minutes."]}}